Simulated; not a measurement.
{"formula": "MoC", "space_group": "P6_3/mmc", "property": "the elastic constants, and the bulk, shear and Young's moduli", "method": {"name": "small strains, starting from the crystal as relaxed in MS2", "program": "VASP 6.6.1", "run_in": "MS2", "as_run": ["VASP strained the relaxed crystal, in MS2."], "in_general": "The cell is strained slightly along each independent direction, its atoms are relaxed, and the elastic constants are read from the stresses, in the ground state's own method and magnetic order. The moduli are Hill's means for a dense polycrystal at 0 K. They say how a perfect crystal gives at first, and nothing of when it yields or breaks. Our DFT code, VASP or ABINIT gives the forces and stresses, and our own scripts fit the constants to them. Outside our DFT code they also relax the atoms, and they correct VASP's stress for its cutoff."}, "notes": ["VASP strained the relaxed crystal, in MS2."], "values": {"bulk_modulus_in_GPa": 353, "shear_modulus_in_GPa": 134, "Young's_modulus_in_GPa": 357}, "structure": {"cell": {"a": 2.992, "c": 10.678}, "sites": [["Mo", "4f", "1/3", "2/3", 0.6203], ["C", "2a", 0, 0, 0], ["C", "2c", "1/3", "2/3", 0.25]], "relaxed_in": "MS2", "starting_structure": "a calculated one from the Materials Project"}, "notes_on_the_results": {"notes": ["Elastic constants in GPa (atoms relaxed under strains of about 2%, x along a and y in the plane of a and b): C₁₁ = 523, C₁₂ = 180, C₁₃ = 331, C₃₃ = 487, C₄₄ = 167.", "A polycrystal, by Hill's mean: bulk modulus 353 GPa, shear modulus 134 GPa, Young's modulus 357 GPa, Poisson's ratio 0.33."]}, "run_times": {"this_calculation": ["The learned potential PET-OMat, finite-difference Hessian to precondition DFT's relaxation, 4 runs (8 atoms): 9 to 11 s each on 4 vCPUs (AMD EPYC), summing to 40 s.", "VASP, MS2 relaxation in a fixed cell for the elastic constants, 2 runs (8 atoms, 3,703 k-points): 7.8 min (4 steps) and 9.2 min (3 steps) on 16 vCPUs (AMD EPYC).", "VASP, MS2 relaxation in a fixed cell for the elastic constants, 2 runs (8 atoms, 3,703 k-points): 34 min (4 steps) and 41 min (8 steps) on 32 vCPUs (AMD EPYC).", "Together these used 44 vCPU-hours."]}}